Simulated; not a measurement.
{"formula": "Pd4Pt2Cu3", "space_group": "C2/m", "property": "electric field gradients and quadrupole couplings", "method": {"name": "r²SCAN", "program": "our DFT code", "known_error": "These runs use's own PAW data, which differ from the ground state's."}, "notes": ["The gradients are for atoms at rest. Vzz is the tensor's principal value of largest size. A coupling is the size of eQVzz/h, for the isotope's tabulated quadrupole moment Q (Stone, IAEA, INDC(NDS)-0833, 2021). A site's number counts its element's sites in the structure's order.", "Spin–orbit coupling is left out, which can move the gradients at and beside Pt. In our tests it moved some heavy elements' by next to nothing, and Bi's in Bi₂Se₃ by over half.", "We haven't compared a gradient at Pt with measurement, so the known error doesn't cover it."], "caution": "Some of these results are doubtful; see the notes after them.", "values": {"sites": {"Pd1": {"Vzz_1e21_V_per_m2": 1.51, "asymmetry": 0.54, "isotope": "105Pd", "quadrupole_coupling_size_MHz": 24.1, "highest_NQR_line_MHz": 6.87}, "Pd2": {"Vzz_1e21_V_per_m2": 1.63, "asymmetry": 0.56, "isotope": "105Pd", "quadrupole_coupling_size_MHz": 26.0, "highest_NQR_line_MHz": 7.39}, "Pt": {"Vzz_1e21_V_per_m2": -4.2, "asymmetry": 0.65, "Vzz_axis": "at 44° to its shortest bond (to Cu)"}, "Cu1": {"Vzz_1e21_V_per_m2": -1.06, "asymmetry": 0.62, "isotope": "63Cu", "quadrupole_coupling_size_MHz": 5.63, "highest_NQR_line_MHz": 2.99}, "Cu2": {"Vzz_1e21_V_per_m2": -0.48, "asymmetry": 0.89, "isotope": "63Cu", "quadrupole_coupling_size_MHz": 2.55, "highest_NQR_line_MHz": 1.43}}}, "structure": {"cell": {"a": 13.531, "b": 2.733, "c": 8.973, "beta": 130.86}, "sites": [["Pd", "4i", 0.0302, 0, 0.6934], ["Pd", "4i", 0.3439, 0, 0.6741], ["Pt", "4i", 0.3129, 0, 0.9494], ["Cu", "2a", 0, 0, 0], ["Cu", "4i", 0.3431, 0, 0.3806]], "relaxed_in": "r²SCAN", "starting_structure": "a calculated one from the Alexandria database"}, "ground_state": {"method": "r²SCAN", "program": "our DFT code", "energy_above_hull_meV_per_atom": 41, "magnetic_order": "none"}, "notes_on_the_results": {"notes": ["By Löwdin's projections in our DFT code, Pt's d orbitals hold 9.07 electrons, and dxy + dx²−y² − (dxz + dyz)/2 − dz² is −0.17, with z along the axis of Vzz. These counts move charge from anions to cations, so they compare only between sites with like neighbours, and to about 0.03 electron. A positive imbalance makes Vzz more positive, but uneven p orbitals, which aren't counted, often outweigh it.", "The gradient at Pd1, Pd2 and Pt is what is left of large parts that cancel. In our repeats of gradients over 0.3 × 10²¹ V/m² that passed our other checks, our DFT code's and VASP's sizes differed by over a quarter at 3 of 36 sites of Pd.", "At Pd1, Pd2, Cu1 and Cu2, a coarser mesh of k-points may change the gradient by up to a quarter, or by 0.04 × 10²¹ V/m² where it is small.", "Where the asymmetry is near 1, Vzz's sign and axis say little."]}, "run_times": {"this_property": ["Our DFT code, r²SCAN single point with electric field gradients (9 atoms, 3,240 k-points): 52 s on 16 vCPUs (Intel Xeon).", "Our DFT code, r²SCAN single point with electric field gradients on a coarser k-mesh as a check (9 atoms, 1,536 k-points): 3.2 min on 4 vCPUs (Intel Xeon).", "Our DFT code, r²SCAN single point (9 atoms, 768 k-points): 37 s on 16 vCPUs (Intel Xeon).", "Together these used 36 vCPU-minutes."]}}